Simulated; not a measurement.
{"formula": "Ba2GaSi3", "space_group": "Fmmm", "property": "phonon-limited electrical resistivity", "method": {"name": "An attempt at harmonic phonons and their coupling to the electrons by linear response in r²SCAN, without spin–orbit coupling", "program": "dft", "known_error": "In our tests, several metals that have been made had an imaginary phonon in PBEsol, and of the 48 that didn't, three had one in r²SCAN."}, "values": {"resistivity_300K_microohm_cm": null}, "structure": {"cell": {"a": 8.322, "b": 10.302, "c": 14.416}, "sites": [["Ba", "8f", 0.25, 0.25, 0.25], ["Ba", "8h", 0, 0.247, 0], ["Ga", "8i", 0, 0, 0.3335], ["Si", "8i", 0, 0, 0.1647], ["Si", "16n", 0.247, 0, 0.0823]], "relaxed_in": "r²SCAN", "starting_structure": "a calculated one from the Alexandria database"}, "ground_state": {"method": "r²SCAN", "program": "dft", "energy_above_hull_meV_per_atom": 20, "magnetic_order": "none"}, "notes_on_the_results": {"notes": ["No value is given. In r²SCAN it has an imaginary harmonic phonon, of 7.2i meV at q = (0, 0.67, 0) in the reciprocal axes of the cell that is given. The crystal may distort, or be held by its atoms' own motion, or the functional may be wrong. In that phonon, Si has 75% of the atoms' mean square displacement and Ga 25%. That displacement is 100% along b. Of the mean square motion between Si and its nearest neighbours (Si and Ga), nearly all is across the bonds. For the linear response, the crystal was first relaxed again in r²SCAN, where its volume is 0.2% larger."]}, "run_times": {"this_property": ["r²SCAN single point (12 atoms, 32 k-points): 12 s on 4 vCPUs (Intel Xeon).", "r²SCAN single point (12 atoms, 288 k-points): 10 s on 16 vCPUs (Intel Xeon).", "r²SCAN relaxation (12 atoms, 147 k-points, 4 steps): 44 s on 16 vCPUs (Intel Xeon).", "r²SCAN DFPT electron–phonon coupling with its ground state, Boltzmann resistivity and Eliashberg equations, stopped early after an imaginary phonon (12 atoms, 72 k-points, 9-point q-mesh): 3.4 min on 60 vCPUs (Intel Xeon).", "Together these used 3.7 vCPU-hours."]}}